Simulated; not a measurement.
{"formula": "Ag2HgF4", "space_group": "Imma", "property": "spin–orbit splittings at the band edges", "method": {"name": "r²SCAN with spin–orbit coupling", "program": "dft", "known_error": "In our tests on 11 semiconductors with no atom heavier than tellurium, r²SCAN's split-off energies were typically 5% under the measured ones (in Carrier and Wei, arXiv:cond-mat/0403409), while its gaps are usually too narrow, and its spin splittings have had only one test against measurement (Sakano et al., arXiv:1205.3005)."}, "notes": ["The bands, and so the gap, were made self-consistent with spin–orbit coupling, with no atom moved.", "The crystal has an inversion, which with time reversal keeps every level twofold, so no band's spins are split.", "Coordinates of k are in the reciprocal axes of the conventional cell.", "The remaining notes are on the crystal's structure and ground state.", "r²SCAN puts Cu's and Ag's filled d levels too high, so such a compound's gap is typically 1 to 2 eV too narrow, and can close."], "structure": {"cell": {"a": 6.017, "b": 7.235, "c": 10.685}, "sites": [["Ag", "4c", 0.25, 0.25, 0.25], ["Ag", "4e", 0, 0.25, 0.6454], ["Hg", "4a", 0, 0, 0], ["F", "8h", 0, -0.0166, 0.2066], ["F", "8i", 0.2508, 0.25, 0.0244]], "relaxed_in": "r²SCAN", "starting_structure": "a calculated one from the Alexandria database"}, "values": {"r²SCAN_gap_without_the_coupling_eV": 0.39, "r²SCAN_gap_with_the_coupling_eV": 0.35, "valence_top_at": "near k = (0, 0, 0.33)", "conduction_bottom_at": "Γ", "valence_spin_splitting_meV": 0, "valence_spin_splitting_coefficient_α_eV_Å": 0, "conduction_spin_splitting_meV": 0, "conduction_spin_splitting_coefficient_α_eV_Å": 0}, "ground_state": {"method": "r²SCAN", "program": "dft", "energy_above_hull_meV_per_atom": 68, "magnetic_order": "none"}, "notes_on_the_results": {"notes": ["Without the coupling, neither edge is a threefold level that lies clear of the other bands, so no split-off energy is given."]}, "run_times": {"this_property": ["r²SCAN+SOC single point with band energies (14 atoms, 72 k-points, with a search for the band edges over many further k-points): 8 s on 16 vCPUs (AMD EPYC)."]}}